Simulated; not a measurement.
{"formula": "Sr2Pd2Pt2P3", "space_group": "I-4m2", "property": "Bader charges", "method": {"name": "r²SCAN, with Bader's analysis of the density", "program": "our DFT code", "known_error": "In our tests on over 100 crystals, our DFT code's and VASP's mean charges of an element differed by 0.01 e in the median, and by about 0.3 e at most, in perchlorates, where our DFT code's match a calculation with all the electrons."}, "notes": ["Sites are numbered by element in the order of the structure's list, and are given only where an element's atoms differ by 0.05 e or more.", "A Bader charge is not an oxidation state: in a salt it's usually smaller, and in an alloy it also counts how the atoms share the space.", "Our own script averages the atoms' charges, and gives any maximum of the density on a bond between two like atoms of a non-metal or metalloid to those atoms.", "Electrons between the atoms, as in an electride, count as an atom's unless the density has a maximum there.", "The values leave out spin–orbit coupling."], "structure": {"cell": {"a": 4.208, "c": 19.232}, "sites": [["Sr", "4e", 0, 0, 0.1289], ["Pd", "4f", 0, 0.5, 0.4994], ["Pt", "4e", 0, 0, 0.3048], ["P", "2c", 0, 0.5, 0.25], ["P", "4e", 0, 0, 0.4277]], "relaxed_in": "r²SCAN", "starting_structure": "a calculated one, made by putting other elements into a structure from the Materials Project or the Crystallography Open Database and relaxing it with the learned potential PET-OMat"}, "values": {"mean_charges_e": {"Sr": 1.43, "Pd": -0.2, "Pt": -0.67, "P": -0.37}, "charges_of_unlike_sites_e": {"P1": -0.25, "P2": -0.43}, "mean_basin_volumes_Å3": {"Sr": 16.6, "Pd": 18.2, "Pt": 24.8, "P": 17.0}}, "ground_state": {"method": "r²SCAN", "program": "our DFT code", "energy_above_hull_meV_per_atom": 0, "magnetic_order": "none"}, "run_times": {"this_property": ["Our DFT code, r²SCAN single point with Bader charges (9 atoms, 576 k-points): 32 s on 4 vCPUs (AMD EPYC)."]}}